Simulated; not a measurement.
{"material": "amorphous Ge₄₄Se₅₆", "family": "selector and phase-change alloys", "design": {"base": "Ge", "second": "Se", "second_percent": 56, "third": null, "third_percent": 0, "fourth": null, "fourth_percent": 0}, "nominal_atomic_percent": {"Ge": 44.0, "Se": 56.0}, "method": "One cell of this glass, which learned potentials quenched from the melt and DFT then relaxed. One cell's values scatter about the glass's. The melts were cooled under a load, which was chosen to bring six trial glasses near their measured densities. So fast a quench leaves more disorder than a real glass has, and the composition may really crystallise or unmix. VASP then calculated the cells in r²SCAN+rVV10 at one k-point, without spin. A cell counts as relaxed if no force is over 0.15 eV/Å. A learned potential proposes how the ions follow a strain or a field, and directions in which it slides are pinned. That can leave one cell's modulus a fifth too high. The moduli are Voigt's averages, an upper bound. Neighbours are counted within 0.4 Å of the sum of their covalent radii but not across four-membered rings, and their means are over the atoms. The mean bond length averages each kind of bond's median. The formation energy is from the elements' crystals and molecules, whose runs had their own cutoff and k-meshes, with no correction. The electrons' responses are plain r²SCAN's. The spectrum is of independent electrons on a finer mesh, with the empty bands raised by HSE06's shift. Tauc's line is fitted where α is 100,000 to 400,000 per cm. The index is at 1550 nm, from that spectrum alone. The index leaves out the defects' absorption, below the Tauc gap or under 0.25 eV in r²SCAN. A nearly gapless cell's index can be a fifth from the others'.", "check_against_measurements": {"summary": "Against measurements on chalcogenide films and glasses, this method's mean error, and its root-mean-square error in a change, were: density 3% low and 4% (32 cases, and 1 with no value); Young's modulus 14% low and 20% (32 cases); index 7% high and 11% (18 cases); dielectric constant κ 4% high and 24% (8 cases, and 2 with no value); Tauc gap 22% low and 29% (27 cases). Over amorphous materials of all sorts, they were 1% high and 2% for 50 bond lengths, and 1% high and 13% for 53 coordination numbers. Between like materials the Tauc gap did no better than predicting no change. There were too few cases to judge dielectric constant κ. No formation energy or thermal conductivity was compared.", "properties": {"density": {"bar": "met", "least_change_taken_as_resolved": "10%"}, "Young's modulus": {"bar": "missed, with an error in a change of 20%, against a bar of 13% and 44% for predicting no change", "least_change_taken_as_resolved": "22%"}, "refractive index": {"bar": "missed, with an error in a change of 11%, against a bar of 3.5% and 22% for predicting no change", "least_change_taken_as_resolved": "13%"}, "mean bond length": {"bar": "missed, with an error in a change of 2.7% among films, against a bar of 2% and 22% for predicting no change", "least_change_taken_as_resolved": "4%"}, "mean coordination number": {"bar": "missed, with an error in a change of 13% (15% among films), against a bar of 10% and 69% for predicting no change", "least_change_taken_as_resolved": "17%"}}, "failed": {"Tauc gap, between like materials": "an error in a change of 29%, against a bar of 9% and 24% for predicting no change"}}, "atoms_in_the_cell": {"Ge": 44, "Se": 56}, "density_g_per_cm3": 4.58, "youngs_modulus_gpa": 22.116, "mean_coordination": 2.88, "mean_bond_length_angstrom": 2.454, "formation_energy_ev_per_atom": -0.156, "bulk_modulus_gpa": 17.514, "shear_modulus_gpa": 8.575, "failures": [], "structure_from_the_learned_potential": {"cubic_cell_side_angstrom": 13.963, "positions_angstrom": {"Ge": [[6.873, 11.644, 11.334], [7.382, 10.099, 2.747], [0.911, 9.151, 5.886], [11.632, 13.046, 6.493], [1.905, 0.694, 10.621], [6.669, 3.584, 12.545], [11.021, 5.155, 1.127], [10.121, 2.793, 12.668], [3.337, 11.4, 11.129], [5.538, 6.769, 3.097], [2.443, 11.524, 7.839], [7.722, 1.731, 3.638], [2.8, 3.844, 9.749], [7.553, 0.397, 0.552], [5.793, 12.059, 3.276], [0.866, 3.206, 1.485], [13.276, 2.553, 6.867], [13.483, 9.858, 2.571], [7.198, 9.083, 5.097], [9.683, 11.161, 8.508], [4.059, 13.022, 1.701], [10.764, 9.912, 0.668], [6.888, 13.035, 7.136], [9.904, 11.218, 2.755], [12.794, 2.175, 13.052], [6.535, 3.593, 9.665], [5.178, 2.616, 6.669], [9.471, 5.378, 10.743], [2.336, 11.307, 0.809], [12.814, 13.591, 9.762], [3.515, 5.631, 0.34], [13.902, 5.986, 7.27], [8.621, 8.815, 8.341], [9.626, 8.829, 11.868], [3.141, 10.039, 2.845], [7.966, 4.389, 6.155], [10.113, 12.911, 12.344], [11.04, 3.165, 3.891], [12.628, 13.064, 3.973], [4.0, 7.928, 12.298], [4.375, 2.091, 0.741], [8.917, 6.031, 4.413], [1.757, 3.007, 7.493], [2.188, 8.108, 9.163]], "Se": [[3.969, 1.711, 10.26], [10.593, 3.375, 10.328], [6.284, 13.886, 4.813], [12.104, 11.413, 8.314], [7.586, 9.204, 10.688], [9.439, 8.182, 5.283], [0.142, 11.978, 1.798], [1.887, 12.928, 12.279], [1.646, 4.972, 6.015], [8.84, 12.85, 10.069], [8.667, 5.064, 12.99], [4.303, 7.504, 9.994], [13.122, 2.146, 4.452], [6.097, 3.539, 4.627], [11.323, 5.542, 3.805], [12.042, 4.547, 7.403], [13.261, 4.529, 13.863], [4.866, 12.208, 9.598], [1.091, 13.687, 8.55], [4.739, 4.525, 8.092], [12.922, 7.936, 6.331], [5.532, 6.403, 13.294], [7.053, 1.658, 7.774], [3.163, 1.473, 6.235], [2.926, 8.486, 6.938], [5.125, 0.024, 13.624], [6.277, 3.392, 1.078], [4.604, 10.203, 12.791], [7.701, 5.75, 9.275], [5.739, 7.127, 5.387], [4.986, 8.794, 1.903], [1.354, 8.459, 3.565], [1.439, 10.201, 10.087], [6.643, 9.907, 7.28], [10.985, 7.219, 10.776], [0.255, 1.016, 0.649], [0.147, 2.274, 10.845], [7.722, 6.24, 2.279], [11.853, 10.465, 4.223], [9.236, 12.323, 6.396], [3.578, 5.43, 2.703], [2.771, 3.469, 13.493], [10.538, 13.521, 2.71], [0.713, 11.446, 6.0], [12.584, 8.337, 1.042], [4.078, 11.131, 4.733], [8.313, 12.062, 13.835], [1.987, 7.212, 13.346], [9.46, 2.385, 5.508], [3.37, 1.202, 2.665], [10.399, 2.781, 1.647], [8.996, 8.385, 0.115], [11.62, 1.054, 7.998], [11.272, 10.607, 12.214], [8.034, 1.396, 12.26], [0.503, 6.502, 9.544]]}}, "structure_relaxed_by_dft": {"cubic_cell_side_angstrom": 14.03, "positions_angstrom": {"Ge": [[6.906, 11.938, 11.33], [7.471, 10.05, 2.629], [1.114, 9.231, 6.04], [11.815, 13.168, 6.478], [1.823, 0.678, 10.629], [6.22, 4.106, 12.641], [10.76, 4.717, 0.625], [10.31, 2.961, 12.742], [3.272, 11.376, 11.199], [5.605, 6.78, 3.162], [1.58, 11.415, 8.48], [7.721, 1.639, 3.755], [2.76, 3.871, 9.722], [7.593, 0.503, 0.436], [5.988, 12.077, 3.232], [0.739, 3.187, 1.428], [13.239, 2.623, 6.895], [13.774, 9.919, 2.666], [7.317, 9.158, 5.059], [10.007, 11.24, 8.577], [4.272, 12.97, 1.536], [10.989, 10.032, 0.701], [7.272, 12.837, 7.219], [10.118, 11.165, 2.928], [12.746, 2.152, 13.006], [6.535, 3.865, 9.536], [5.055, 2.663, 6.707], [9.427, 5.529, 10.621], [2.565, 11.189, 0.666], [12.744, 13.751, 9.774], [3.414, 5.621, 0.565], [13.982, 6.059, 7.29], [8.733, 8.977, 8.487], [9.792, 8.978, 11.911], [3.292, 10.057, 2.803], [7.783, 4.451, 6.055], [10.177, 13.179, 12.315], [10.964, 3.224, 3.921], [12.821, 13.216, 4.011], [3.632, 8.163, 12.612], [4.455, 2.07, 0.809], [8.952, 6.042, 4.431], [1.66, 3.066, 7.471], [2.293, 7.858, 9.542]], "Se": [[3.882, 1.663, 10.267], [10.751, 3.574, 10.46], [6.394, 13.775, 4.97], [12.402, 11.509, 8.22], [7.72, 9.455, 10.807], [9.498, 8.189, 5.376], [0.487, 11.966, 1.821], [1.723, 12.948, 12.225], [1.576, 5.012, 5.961], [9.399, 13.172, 9.894], [8.287, 5.538, 12.691], [4.254, 6.998, 10.436], [13.04, 2.171, 4.486], [5.952, 3.373, 4.565], [11.24, 5.563, 3.794], [12.08, 4.656, 7.441], [13.239, 4.42, 13.78], [4.018, 11.929, 9.075], [0.932, 13.886, 8.518], [4.607, 4.646, 8.025], [13.106, 8.073, 6.379], [5.449, 6.325, 13.634], [6.776, 1.764, 8.057], [3.04, 1.542, 6.184], [2.968, 8.573, 7.365], [5.157, 0.141, 13.545], [6.445, 3.241, 1.117], [5.026, 10.844, 12.687], [8.096, 5.672, 8.692], [5.765, 7.287, 5.445], [5.129, 8.761, 1.87], [1.549, 8.5, 3.691], [1.621, 9.526, 11.187], [6.794, 10.211, 7.229], [10.975, 7.384, 10.606], [0.012, 0.997, 0.593], [14.013, 2.209, 10.837], [7.776, 6.328, 2.319], [12.161, 10.576, 4.323], [9.548, 12.149, 6.295], [3.671, 5.395, 2.924], [2.824, 3.437, 13.68], [10.59, 13.515, 2.934], [1.117, 11.562, 5.986], [12.76, 8.441, 1.172], [4.167, 11.278, 4.633], [8.179, 12.109, 13.496], [1.7, 6.961, 13.849], [9.384, 2.493, 5.596], [3.429, 0.975, 2.616], [10.333, 2.536, 1.767], [9.333, 8.375, 0.086], [11.564, 1.135, 7.973], [11.436, 10.689, 12.308], [8.439, 1.469, 12.292], [0.446, 6.365, 9.604]]}}, "run_times": ["melt and quench on a learned NEP in LAMMPS, and an anneal on PET-MAD-S 1.6, 6 runs (100 atoms): 723 to 1,231 s each on 4 vCPUs (AMD EPYC, Intel Xeon).", "r²SCAN+rVV10 relaxation in VASP, 6 runs (100 atoms): 414 to 1,139 s each on 16 vCPUs (AMD EPYC, Intel Xeon).", "r²SCAN response to a field in VASP, 4 runs (100 atoms): 1,394 to 2,604 s each on 16 vCPUs (AMD EPYC, Intel Xeon).", "r²SCAN+rVV10 force constants in VASP, 4 runs (100 atoms): 352 to 466 s each on 16 vCPUs (Intel Xeon).", "r²SCAN+rVV10 elastic constants in VASP, 6 runs (100 atoms): 584 to 890 s each on 16 vCPUs (AMD EPYC, Intel Xeon).", "HSE06 levels in VASP, 4 runs (100 atoms): 144 to 190 s each on 16 vCPUs (AMD EPYC, Intel Xeon).", "r²SCAN optical spectrum in VASP, 4 runs (100 atoms): 378 to 600 s each on 16 vCPUs (AMD EPYC, Intel Xeon)."]}